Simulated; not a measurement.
{"formula": "Y2SbSe", "space_group": "Pmmn", "property": "plasma frequency and Fermi velocity", "method": {"name": "r²SCAN+rVV10", "program": "The DFT code and BoltzTraP2 26.3.1", "known_error": "In our tests on 28 metals, its plasma frequencies missed the measured ones by 13% in the median and were mostly too high, most of all in the magnets Fe and FeSn, at 1.7 and 2.6 times the measured."}, "notes": ["BoltzTraP2 interpolated the bands from 8046 irreducible k-points. The sums over the Fermi surface are at 300 K, without spin–orbit coupling. The plasma frequency is Drude's, unscreened. All electrons are taken to have one mean free path λ, which isn't calculated. Correlations that make electrons heavier are left out."], "structure": {"origin_choice": 2, "cell": {"a": 4.219, "b": 5.986, "c": 8.43}, "sites": [["Y", "2a", 0.25, 0.25, 0.1169], ["Y", "2a", 0.25, 0.25, 0.6333], ["Sb", "2b", 0.25, 0.75, 0.6274], ["Se", "2b", 0.25, 0.75, 0.1217]], "relaxed_in": "r²SCAN+rVV10", "starting_structure": "a calculated one from the Alexandria database"}, "values": {"plasma_frequency_eV": 4.24, "rms_fermi_velocity_1e5_m_per_s": 7.16, "resistivity_times_mean_free_path_1e-16_ohm_m2": 20.3, "lowest_plasma_frequency_eV": 3.73, "highest_plasma_frequency_eV": 4.68, "resistivity_times_mean_free_path_along_best_axis_1e-16_ohm_m2": 17.1, "resistivity_times_mean_free_path_along_worst_axis_1e-16_ohm_m2": 25.2}, "ground_state": {"method": "r²SCAN+rVV10", "program": "dft", "energy_above_hull_meV_per_atom": 9, "magnetic_order": "none"}, "notes_on_the_results": {"notes": ["The plasma frequency is 4.68 eV along b, 4.26 along a and 3.73 along c, with a root mean square of 4.24. On their own k-mesh, these sums have 0.36 states per eV and atom at the Fermi level.", "The resistivity times λ is 17.1 × 10⁻¹⁶ Ω m² along b, 20.1 along a and 25.2 along c, with a harmonic mean of 20.3."]}, "run_times": {"this_property": ["r²SCAN+rVV10 single point with band energies, 15 runs (8 atoms, 210 k-points): from 9 s (bands at 184 k-points) to 55 s (bands at 2,012 k-points) on 16 vCPUs (AMD EPYC), summing to 6.6 min.", "BoltzTraP2, band interpolation and Boltzmann transport, 5 runs (8 atoms, 4 bands): from 7 s (69 irreducible k-points) to 89 s (2,944 irreducible k-points) on 4 vCPUs (Intel Xeon), summing to 2.2 min.", "BoltzTraP2, band interpolation and Boltzmann transport (8 atoms, 4 bands, 8,046 irreducible k-points): 3.6 min on 32 vCPUs (AMD EPYC).", "Together these used 3.8 vCPU-hours."]}}